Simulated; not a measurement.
{"title": "Infrared bands before and after a step. Cl* + H* → HCl(g), at two top atoms that face each other across a trough (Ge–Cl and Ge–H) on otherwise H-covered Si(110)", "sort": "recombinative desorption", "process": "epitaxy on Si from the vapour, or its doping, pretreatment or contamination", "equation": "Cl* + H* → HCl(g)", "surface": "H-covered Si(110): unreconstructed. Each dangling bond bears H, except at the reacting site. The site is two top atoms that face each other across a trough (Ge and Ge), of which the first bears Cl and the second H. In the equation, * marks a group on the surface.", "series": [{"series": "recombinative desorption, as the site changes (reaction: Cl* + H* → HCl(g); crystal: Si; face: (110); cover of the other sites: H; site's atoms: Ge and Ge)", "what_changes": "the site", "here": "at two top atoms that face each other across a trough (Ge–Cl and Ge–H)"}, {"series": "recombinative desorption, as the reaction changes (crystal: Si; face: (110); cover of the other sites: H; site: two top atoms that face each other across a trough; site's atoms: Ge and Ge)", "what_changes": "the reaction", "here": "Cl* + H* → HCl(g), at two top atoms that face each other across a trough (Ge–Cl and Ge–H)"}, {"series": "recombinative desorption, as the site's atoms change (reaction: Cl* + H* → HCl(g); crystal: Si; face: (110); cover of the other sites: H; site: two top atoms that face each other across a trough)", "what_changes": "the site's atoms", "here": "at two top atoms that face each other across a trough (Ge–Cl and Ge–H)"}], "method": {"structures": "The slab has 5 atomic layers, and was built at the bulk's r²SCAN+rVV10 lattice constants. Its lowest layer is held, as is the underside's ending of H. The top's reconstruction and cover were chosen, and weren't tested against others. A learned potential (or in a few steps a rule) proposed the step's product, and r²SCAN+rVV10 in our DFT code relaxed it and the surface before the step. Lower forms may exist. The periodic cell is 11.53 by 10.87 Å at 90°, with about 10 Å of vacuum along z. For this record each method relaxed all but the 24 held atoms again, in that same cell, by our quasi-Newton optimiser on VASP's forces, to 0.015 eV/Å unless a doubt says otherwise.", "dft": "Plane-wave PAW DFT in VASP 6.6.1, with a cutoff of 520 eV, a 2×2 mesh of k-points shifted from Γ by 0.5 and 0.5 of a step, Gaussian smearing of 0.02 eV, a dipole correction, and no spin unless a note says so. A value is r²SCAN+rVV10's unless it names another method.", "vibrations": "Each method's force constants are from central differences of its forces, at ±0.03 Å, or ±0.015 Å for an H on C, N, O, F or another H. Only the atoms whose positions are listed move: the added and the reacting groups, some other groups whose bond to H the step stretches, shortens or turns, and some of the atoms that hold them. The others are held in place, and atoms that a translation of the slab relates share their constants.", "bands": "A band gathers nearby modes with one assignment, and gives their summed intensity and their mean wavenumber, weighted by the intensities of r²SCAN+rVV10's modes. Another method's modes, and those with every moving H replaced by D, are matched by overlap, and left out where that is poor. Modes under 300 cm⁻¹ aren't given, nor the slab's own, nor most that are dark because like groups move out of phase. A band's coupling is the kinetic energy that the held neighbours would have as free masses, as a share of its own. It's stated from 4%, where the band is less sure, and the band is left out from 8%, or from 30% for a ligand's own motion. Some that are given still lie among the slab's own phonons, and would mix with them.", "assignments": "Our code makes the assignments, by each bond's share of the potential energy and the bends' kinetic energies. Shares are rough for bends, and for bonds in a ring or a bridge, so a name with a share under half is unsure too. “On” lists a group's bonded neighbours, and a dash says nothing of a bond's order. A force constant is the Cartesian one between the bond's two atoms, along the bond, and not a valence one.", "intensities": "An intensity is the usual double-harmonic one, per mole of cells, for only the named directions of the field. The normal one is from the slope of the whole cell's dipole, so it includes the slab's screening, and is that for a field in the vacuum. That slope is found from the forces in fields of ±0.1 V/Å. The in-plane one sums both directions, from PBEsol's Born charges by perturbation theory, with no dipole correction. These are rough on so few k-points, and what their sum misses zero by is taken off the slab's own heavy atoms. No in-plane one is given for a structure with spin, a gap under 0.5 eV or Born charges that failed our checks, where a band that looks weak may be strong for a field along the surface.", "anharmonicity": "“With anharmonicity” is an estimate for stretches of H, which takes each bond as a Morse oscillator whose exponent is from DFT's forces at ±0.06 Å, with one exponent for all of a carbon's H. It's rough for hydrogen-bonded groups."}, "known_errors": ["Against 31 measured bands of groups on semiconductors, r²SCAN+rVV10's wavenumbers (with anharmonicity for stretches of H, and otherwise harmonic) are a median 0.6% off, or 12 cm⁻¹, with 12 too high. 30 are within 6%, and the worst is 7% off. Of 23 differences of 20 cm⁻¹ or more between like bands, 23 have the right sign, and their median error is 30%. That passed our marks, which were a median of 2.5%, nine in ten within 6%, four signs in five, and differences to 50%.", "Intensities weren't checked on surfaces. In 21 measured bands of 8 small gases, r²SCAN+rVV10's are a median 18% off, and lie between 0.7 and 1.6 times the measured ones, which are themselves unsure by 10 to 20%.", "On 10 structures, letting one more shell of atoms move moved the bands above 1200 cm⁻¹ by a median of under 0.1% (at most 0.9%), and moved or split the lower ones by a median 0.7% (at most 7.4%). The former's intensities of over 10 km/mol changed by a median of under 1% (at most 87%).", "On 10 structures, a cutoff of 800 eV with finer grids (or on a metal a finer k-mesh and semicore shells) moved the bands above 1200 cm⁻¹ by a median 0.4% (at most 0.9%), and moved or split the lower ones by a median 0.2% (at most 2.1%). The former's intensities of over 10 km/mol changed by a median 3% (at most 25%).", "Wavenumbers are unscaled, and are for this one structure at rest, with its periodic images moving in phase. Overtones, Fermi resonances, line widths, temperature, other conformers and sites, and coupling to groups that are held are all left out."], "before_the_step": {"moving_atoms": "Ge₂SiH₂Cl", "modes_given": "7 of 18", "bands": [{"assignment": "Si–H stretch of SiH on three Si", "at": "Si9", "modes": 1, "harmonic_per_cm": {"r²SCAN+rVV10": 2180, "rev-vdW-DF2": 2105, "PBEsol": 2108}, "with_anharmonicity_per_cm": 2102, "harmonic_with_D_per_cm": 1568, "bond_Å": {"r²SCAN+rVV10": 1.489, "rev-vdW-DF2": 1.502, "PBEsol": 1.505}, "force_constant_eV_per_Å2": 16.3}, {"assignment": "Ge–H stretch of GeH on three Si", "at": "Ge8", "modes": 1, "harmonic_per_cm": {"r²SCAN+rVV10": 2098, "rev-vdW-DF2": 2015, "PBEsol": 2031}, "with_anharmonicity_per_cm": 2020, "harmonic_with_D_per_cm": 1494, "normal_intensity_km_per_mol": {"r²SCAN+rVV10": 8.9, "rev-vdW-DF2": 7.9, "PBEsol": 6.5}, "in_plane_intensity_km_per_mol": {"PBEsol": 67}, "bond_Å": {"r²SCAN+rVV10": 1.535, "rev-vdW-DF2": 1.548, "PBEsol": 1.543}, "force_constant_eV_per_Å2": 15.3}, {"assignment": "bend of SiH on three Si", "at": "Si9", "modes": 2, "harmonic_per_cm": {"r²SCAN+rVV10": 625, "rev-vdW-DF2": 604, "PBEsol": 586}, "range_per_cm": [616, 633], "harmonic_with_D_per_cm": 467, "normal_intensity_km_per_mol": {"r²SCAN+rVV10": 1.4, "rev-vdW-DF2": 1.4, "PBEsol": 1.1}}, {"assignment": "bend of GeH on three Si", "at": "Ge8", "modes": 2, "harmonic_per_cm": {"r²SCAN+rVV10": 582, "rev-vdW-DF2": 558, "PBEsol": 548}, "range_per_cm": [572, 588], "harmonic_with_D_per_cm": 415, "normal_intensity_km_per_mol": {"r²SCAN+rVV10": 1.1, "rev-vdW-DF2": 1.2, "PBEsol": 0.9}}, {"assignment": "Ge–Cl stretch of Cl on Ge", "at": "Cl84", "modes": 1, "harmonic_per_cm": {"r²SCAN+rVV10": 370, "rev-vdW-DF2": 350, "PBEsol": 360}, "harmonic_with_D_per_cm": 370, "bond_Å": {"r²SCAN+rVV10": 2.205, "rev-vdW-DF2": 2.226, "PBEsol": 2.207}, "force_constant_eV_per_Å2": 10.5}], "agreement": "rev-vdW-DF2's wavenumbers lie a mean 4.1% below r²SCAN+rVV10's, and it agrees on the order of 2 of 2 pairs of bands 20 to 200 cm⁻¹ apart. PBEsol's wavenumbers lie a mean 4.3% below r²SCAN+rVV10's, and it agrees on the order of 2 of 2 pairs of bands 20 to 200 cm⁻¹ apart.", "positions_Å": "Ge5 5.77 2.62 13.59; Ge8 3.83 6.83 13.67; Si9 7.71 6.82 13.64; H79 7.75 5.96 14.85; H83 3.79 5.94 14.92; Cl84 5.77 3.81 15.45"}, "after_the_step": {"moving_atoms": "SiH", "modes_given": "3 of 6", "bands": [{"assignment": "Si–H stretch of SiH on three Si", "at": "Si9", "modes": 1, "harmonic_per_cm": {"r²SCAN+rVV10": 2146, "rev-vdW-DF2": 2070, "PBEsol": 2084}, "with_anharmonicity_per_cm": 2066, "harmonic_with_D_per_cm": 1543, "bond_Å": {"r²SCAN+rVV10": 1.495, "rev-vdW-DF2": 1.508, "PBEsol": 1.508}, "force_constant_eV_per_Å2": 15.8}, {"assignment": "bend of SiH on three Si", "at": "Si9", "modes": 2, "harmonic_per_cm": {"r²SCAN+rVV10": 623, "rev-vdW-DF2": 596, "PBEsol": 579}, "range_per_cm": [622, 630], "harmonic_with_D_per_cm": 466, "normal_intensity_km_per_mol": {"r²SCAN+rVV10": 1.1, "rev-vdW-DF2": 1.0, "PBEsol": 0.7}}], "agreement": "rev-vdW-DF2's wavenumbers lie a mean 3.9% below r²SCAN+rVV10's. PBEsol's wavenumbers lie a mean 5.0% below r²SCAN+rVV10's.", "positions_Å": "Si9 7.70 6.80 13.63; H79 7.70 5.92 14.84"}, "difference_spectrum": {"about": "r²SCAN+rVV10's harmonic spectrum of the moving groups alone, after the step less before, for a field along the normal, with Gaussian lines 20 cm⁻¹ wide at half height. These are its largest peaks above 950 cm⁻¹ that come from the bands given, each as the km/mol of one line of the same height. A band that only shifts makes a loss beside a gain, though one of the two can be too low or too weak to be listed. Gases aren't included. Nor are any groups that were held, whose intensities can change by as much or more, as an adsorbate screens or turns them.", "peaks": [{"per_cm": 2180, "mostly": "Si–H stretch of SiH on three Si"}, {"per_cm": 2146, "mostly": "Si–H stretch of SiH on three Si"}, {"per_cm": 2098, "loss": 8.8, "mostly": "Ge–H stretch of GeH on three Si"}], "held_groups": "By PBEsol's forces in fields of ±0.1 V/Å, and with each bond as a local mode, the held bonds' stretches' summed normal intensity goes from 54 to 66 km/mol for 9 Si–H."}, "notes": ["The runs after the step had spin. They started from the moments of our DFT code's search for the lowest electronic state, and r²SCAN+rVV10's held the total moment at 0 μB. No other state was tried in VASP.", "Each run's warm-up is at the atoms' fixed density, where VASP warns that the stress and forces aren't correct. Those forces aren't used."], "run_times": ["r²SCAN+rVV10 relaxation in VASP, after a rough warm-up in PBEsol, 2 runs (82 to 84 atoms): 732 to 789 s each on 32 vCPUs (AMD EPYC, Intel Xeon).", "r²SCAN+rVV10 force constants and dipole derivatives by finite differences in VASP, after a rough warm-up in PBEsol, 3 runs (82 to 84 atoms): 2,533 to 5,477 s each on 32 vCPUs (AMD EPYC, Intel Xeon).", "r²SCAN+rVV10 forces in two fields along the normal in VASP, after a rough warm-up in PBEsol, 2 runs (82 to 84 atoms): 451 to 797 s each on 32 vCPUs (AMD EPYC).", "rev-vdW-DF2 relaxation in VASP, after a rough warm-up in PBEsol, 2 runs (82 to 84 atoms): 700 to 1,051 s each on 16 vCPUs (AMD EPYC).", "rev-vdW-DF2 force constants and dipole derivatives by finite differences in VASP, after a rough warm-up in PBEsol, 2 runs (82 to 84 atoms): 4,266 to 4,703 s each on 16 vCPUs (AMD EPYC).", "rev-vdW-DF2 forces in two fields along the normal in VASP, after a rough warm-up in PBEsol, 2 runs (82 to 84 atoms): 575 to 1,598 s each on 16 vCPUs (AMD EPYC).", "PBEsol relaxation in VASP, after a rough warm-up in PBEsol, 2 runs (82 to 84 atoms): 299 to 384 s each on 16 vCPUs (AMD EPYC).", "PBEsol force constants and dipole derivatives by finite differences in VASP, after a rough warm-up in PBEsol, 2 runs (82 to 84 atoms): 1,928 to 2,588 s each on 16 vCPUs (AMD EPYC, Intel Xeon).", "PBEsol Born charges by perturbation theory in VASP, after a rough warm-up in PBEsol (84 atoms): 2,163 s on 16 vCPUs (Intel Xeon).", "PBEsol forces in two fields along the normal in VASP, after a rough warm-up in PBEsol, 2 runs (82 to 84 atoms): 378 to 728 s each on 16 vCPUs (AMD EPYC)."]}